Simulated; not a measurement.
{"formula": "TaMoO4", "space_group": "I4_1md", "property": "orbital make-up of the electronic states", "method": {"name": "r²SCAN+U (U = 2.7 eV on Mo), with Löwdin's projections of the states", "program": "our DFT code", "known_error": "In our tests on eleven compounds of Cr to Ni, VASP's U, which acts on other orbitals than our DFT code's, gave the d states 1 to 9 points more of the valence edge, in one made the lowest empty state another band's, and moved the d states' centre up by up to 0.4 eV and the anion's p down by up to 0.6 in the five where those were compared, while another choice of orbitals often changes a share by 10 to 60% of itself."}, "notes": ["Our DFT code projects the states on free atoms' orbitals, made orthogonal by Löwdin's method, and our own script averages over energy, so counts and shares are approximate.", "A shell's centre is the mean energy of the middle 80% of its filled states, over all its element's atoms, and its marks are the means around their 10% and 90% points. Its count includes its share of the bonds, so a formally empty shell has one too.", "What a shell has below the lowest energy that is counted, as in the 2s bands of N, O and F, is left out, so its count can be short.", "Energies are from the valence-band top, and states are counted down to −12 eV. A shell may have gaps between its marks, so its centre is a mean and needn't be a level. Weight in a distant band can pull a mark far out, and the centre too.", "The U lowers the filled states of the shell that it acts on and raises the empty ones, so these figures depend on its size.", "The shares of the highest filled and the lowest empty state are means over any states that are degenerate with them. Those within 0.3 eV can differ, since a flatter band nearby can outweigh that state.", "The rest of the states lies in shells that aren't named, such as most elements' outer s, or in no orbital, as between the atoms. Most metals' empty p shells aren't projected on, so their neighbours' counts and shares take in part of that weight.", "These states are calculated without spin–orbit coupling, which would split Ta 5d.", "The remaining notes are on the crystal's structure and ground state.", "The gap in r²SCAN+U may be too narrow, but a U on Mo or W can also open a gap in a crystal that is really a metal.", "r²SCAN+U can choose the wrong magnetic order, or give one to a crystal that really has none.", "A U can give moments to a compound with one d electron that really has none, as it does the metal SrVO₃, and VO₂, whose ions really pair."], "caution": "The crystal's structure or ground state is in some doubt; see the notes after the results.", "structure": {"cell": {"a": 6.888, "c": 5.902}, "sites": [["Ta", "4a", 0, 0, 0], ["Mo", "4a", 0, 0, 0.4732], ["O", "8b", 0, 0.2853, 0.47], ["O", "8b", 0, 0.2933, 0.9969]], "relaxed_in": "r²SCAN+U (U = 2.7 eV on Mo)", "starting_structure": "a guess, made by putting other elements into another crystal's structure, and relaxing or resizing it with learned potentials"}, "values": {"filled_shells": {"Ta 5d": {"electrons_per_atom": 2.4, "centre_eV": -5.83, "lower_mark_eV": -7.6, "upper_mark_eV": -1.8}, "Mo 4d": {"electrons_per_atom": 4.0, "centre_eV": -3.38, "lower_mark_eV": -7.5, "upper_mark_eV": -0.5}, "O 2p": {"electrons_per_atom": 4.9, "centre_eV": -5.08, "lower_mark_eV": -7.4, "upper_mark_eV": -3.1}}, "shares_within_0.3_eV_of_the_valence_band_top_percent": {"Mo 4d": 67, "O 2p": 20, "Ta 5d": 11, "the rest": 2}, "shares_within_0.3_eV_of_the_conduction_band_bottom_percent": {"Mo 4d": 75, "Ta 5d": 18, "O 2p": 6, "the rest": 1}, "shares_of_the_highest_filled_state_percent": {"Mo 4d": 68, "O 2p": 21, "Ta 5d": 10, "the rest": 1}, "shares_of_the_lowest_empty_state_percent": {"Mo 4d": 87, "Ta 5d": 10, "O 2p": 2}, "other_spins_edge_below_the_valence_band_top_eV": 0.47, "other_spins_edge_above_the_conduction_band_bottom_eV": 0.23, "top_and_bottom_have_opposite_spins": true}, "ground_state": {"method": "r²SCAN+U", "program": "our DFT code", "energy_above_hull_meV_per_atom": 205, "magnetic_order": "ferromagnetic"}, "notes_on_the_results": {"notes": ["The remaining notes are on the crystal's structure and ground state.", "The crystal lies 205 meV per atom above another structure of this formula, one from our own calculations in space group P-42_1m.", "The gap depends on the magnetic order: on the k-points of the final runs in r²SCAN+U, an order with opposed spins at +5.3 meV per Mo has a gap about 0.4 eV wider than the given order's.", "The electrons with a U may settle in several states, and this is the lowest that a search found in this cell."]}, "run_times": {"this_property": ["Our DFT code, r²SCAN+U single point with density of states (12 atoms, 7×7×7 k-mesh, 13×13×13 k-mesh for the density of states, spin-polarised): 47 s on 16 vCPUs (AMD EPYC)."]}}